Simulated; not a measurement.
{"compound": "Hf(C7H7)(C5H4Me)", "formula": "C13H14Hf", "g_per_mol": 348.7, "ligands_with_charges_guessed_from_their_bond_lengths": {"C7H7": "C1=CC=C[CH-]C=C1, bound by 7 C in the start", "C5H4Me": "Cc1cc[cH-]c1, bound by 5 C in the start"}, "crystal": "This packing is hypothetical. The start is the measured structure of Zr(C7H7)(C5H4Me) (at 173 K, Niinistö et al., 2012, doi:10.1021/cm2030735; COD 4001659), with its Zr replaced by Hf. A real crystal of the compound, if there is one, may pack or join in another way, which would probably make it less volatile. As it's used here, it's in P2_1/c and is made of molecules, with 4 C13H14Hf in a primitive cell.", "method": "Plane-wave PAW DFT in VASP 6.6.1, at 520 eV, without spin–orbit coupling. rev-vdW-DF2 relaxed the crystal, with its cell and in its starting symmetry unless a mode at Γ proved clearly unstable, and the free molecule. r²SCAN-D4, r²SCAN+rVV10 and, in all but the dearest crystals, PBE0-D4 are single points on those structures. The compound is taken to stay this crystal and to evaporate whole: melting, other crystal forms, the loss of a ligand and decomposition weren't calculated, so a value doesn't show that it can be sublimed. Each molecule is in a cube that keeps it over 9 Å from its images, with a dipole correction. The crystal's k-mesh is 2×2×2 for its energies, in a primitive cell of 8.1×11.4×12.3 Å, and repeats over at least 10.5 Å for its relaxation. PBE0's exact exchange is cut off at 7 Å in both phases. No larger or smaller molecule was tried in the vapour. Its vibrations weren't calculated, so it has no vapour pressure, and the crystal's stability is untested.", "known_errors": ["In a check against measurements, rev-vdW-DF2 met our marks for enthalpies and temperatures, but missed our mark for changes between like compounds. They're mostly halides, carbonyls, cyclopentadienyls and β-diketonates, with no amide or alkoxide. Some vibrations, single points and gases' shapes were redone after its first scores.", "On 69 measured crystals the enthalpy's mean error was 13% in rev-vdW-DF2, 13% in r²SCAN-D4, 19% in r²SCAN+rVV10 and 11% in PBE0-D4, with biases of +8%, +3%, +17% and +3%. Part of that is the measurements', as two of one compound differ by 13% on average, in the 39 that have several. In rev-vdW-DF2 the change between 92 like pairs was off by 14 kJ/mol (81% of its mean size), with the right sign in 40 of the 53 changes of 10 kJ/mol or more.", "On 29, the kelvins at which a measured pressure is reached were off by 8%, 12%, 8% and 12%, in that order of methods, and the pressures by a mean 1.0, 1.6, 1.0 and 1.7 powers of ten. For the 16 metal-organics, hypothetical packings included, log10 of the calculated pressure over the measured one averaged +1.2, +1.9, +0.1 and +2.4, and 9 M(acac)3's entropies of sublimation were 12 to 20% too high, which r²SCAN+rVV10's high enthalpies offset.", "Hypothetical packings were off by 24% in 25 enthalpies and 15% in 6 temperatures, in rev-vdW-DF2. The worst temperature, ZrBr4's, was off by -44%.", "A second DFT program, our DFT code, repeated 44 early crystals' static energies on the same structures. It differed by a mean 1.5% in r²SCAN+rVV10, but was always lower in rev-vdW-DF2: by 4 to 7% for compounds with carbon, and by up to 18% for halides.", "In small crystals, 680 eV (six tested) or finer grids (five) moved the static energies by 0.6% at most. Another 3 Å on the least vacuum and the mesh's least repeat (eleven) moved them by up to 0.3%, or 2% in SbI3. A larger cell for the vibrations moved six crystals' entropies by up to 1.6%, and their lowest optical modes by up to 7%, but in 39 whose first cell had forces of over 0.04 eV/Å it moved the entropy by up to 6%, and in 17 of those a low mode by 10 to 58%. ", "For a random 30 early molecules of over 35 atoms, a longer search of the gas's shapes, from another seed, gained at most 0.6 kJ/mol (0.3% of the static energy). "], "spin": {"net_unpaired_electrons": "0", "about": "No other spin of the crystal's own molecule was calculated."}, "sublimation": [{"change": "Hf(C7H7)(C5H4Me), crystal → Hf(C7H7)(C5H4Me), gas", "static_energy_kJ_per_mol": {"rev-vdW-DF2": 108.5, "r²SCAN-D4": 95.0, "r²SCAN+rVV10": 113.0, "PBE0-D4": 92.5, "range": "20.5 kJ/mol, 20% of their mean size"}, "enthalpy_at_298_K_kJ_per_mol_guessed_as_2RT_less": {"rev-vdW-DF2": 103.6, "r²SCAN-D4": 90.0, "r²SCAN+rVV10": 108.0, "PBE0-D4": 87.5, "range": "20.5 kJ/mol, 21% of their mean size"}}], "parts_of_the_first_static_energy_kJ_per_mol": {"parting_the_rigid_molecules_in_rev-vdW-DF2": 110.3, "their_relaxing_in_the_gas_in_rev-vdW-DF2": -1.7, "the_D4_term_of_r²SCAN-D4": 54.3, "the_D4_term_of_PBE0-D4": 91.9}, "in_rev-vdW-DF2": {"mean_bonds_Å": {"relaxed_crystal": {"Hf–C": 2.373}, "gas": {"Hf–C": 2.373}}, "crystal": {"density_g_per_cm3": 2.227, "short_contacts_between_molecules_Å": {"C···H": 2.56, "H···H": 2.17, "C···C": 3.49}, "space_group": "P2_1/c", "hall_symbol": "-P 2ybc", "cell_Å_and_degrees": [12.329, 8.129, 11.372, 90.0, 114.159, 90.0], "fractional_sites": "Hf 0.2216 0.0250 0.4530; C 0.4011 0.9726 0.7844; C 0.1630 0.2980 0.4242; C 0.0892 0.2100 0.3099; C 0.2899 0.2924 0.4937; C 0.1244 0.0938 0.2370; C 0.3744 0.1965 0.4664; C 0.2417 0.0373 0.2601; C 0.3530 0.0832 0.3621; C 0.2005 0.7331 0.4911; C 0.1152 0.8195 0.5226; C 0.3162 0.7803 0.5821; C 0.1786 0.9205 0.6324; C 0.3032 0.8960 0.6701; H 0.4055 0.9169 0.8749; H 0.4880 0.9546 0.7803; H 0.3867 0.1053 0.7912; H 0.1162 0.3674 0.4715; H 0.9936 0.2235 0.2812; H 0.3246 0.3579 0.5856; H 0.0518 0.0292 0.1607; H 0.4658 0.2016 0.5391; H 0.2458 0.9366 0.1986; H 0.4305 0.0134 0.3670; H 0.1819 0.6455 0.4127; H 0.0189 0.8109 0.4711; H 0.4007 0.7356 0.5850; H 0.1397 0.0034 0.6803"}, "gas": {"Hf(C7H7)(C5H4Me)": {"search": "The learned potential OrbMol-v2 relaxed 16 shaken starts, with any groups turned, and no other isomer tried. DFT relaxed the shape that it has in the crystal's start, and the potential's lowest. They ended within 0.3 kJ/mol. One ring was then turned halfway to its next atom and it was relaxed again, which gained under 0.3 kJ/mol, if anything.", "ligand_atoms_at_bonding_distance": "Hf has 12 C", "dipole_D": 2.34, "structure_Å": "Hf -0.073 -0.083 -0.113; C 1.313 2.363 2.014; C 1.590 -1.641 -0.474; C 0.575 -1.841 -1.468; C 1.434 -1.472 0.943; C -0.846 -1.917 -1.291; C 0.225 -1.457 1.714; C -1.605 -1.815 -0.078; C -1.129 -1.608 1.259; C -1.273 1.975 -0.709; C -0.071 1.961 -1.475; C -0.912 2.095 0.667; C 1.025 2.071 -0.568; C 0.512 2.159 0.762; H 1.453 3.439 2.214; H 0.810 1.926 2.890; H 2.311 1.908 1.933; H 2.604 -1.508 -0.855; H 0.922 -1.842 -2.502; H 2.345 -1.227 1.491; H -1.433 -1.966 -2.210; H 0.341 -1.202 2.769; H -2.689 -1.798 -0.200; H -1.900 -1.453 2.016; H -2.285 1.904 -1.102; H -0.002 1.877 -2.557; H -1.602 2.134 1.509; H 2.080 2.089 -0.839"}}}, "run_times": ["r²SCAN single point on a molecule, to choose its spin, in VASP (28 atoms): 62 s on 16 vCPUs (AMD EPYC).", "rev-vdW-DF2 relaxation of a crystal and its cell in VASP (112 atoms): 992 s on 16 vCPUs (AMD EPYC).", "single points on a crystal, up to r²SCAN+rVV10, in VASP (112 atoms): 399 s on 16 vCPUs (AMD EPYC).", "single points on a crystal, up to PBE0, in VASP (112 atoms): 3,030 s on 16 vCPUs (AMD EPYC).", "rev-vdW-DF2 single point on a molecule in its crystal's shape, in VASP (28 atoms): 93 s on 16 vCPUs (AMD EPYC).", "a search of a molecule's shapes, with the learned potential OrbMol-v2 (28 atoms): 33 s on 8 vCPUs (Intel Xeon).", "rev-vdW-DF2 relaxation of a molecule in VASP, 3 runs (28 atoms): 544 to 655 s each on 16 vCPUs (AMD EPYC, Intel Xeon).", "single points on a molecule, up to r²SCAN+rVV10, in VASP (28 atoms): 165 s on 16 vCPUs (AMD EPYC).", "single points on a molecule, up to PBE0, in VASP (28 atoms): 141 s on 16 vCPUs (AMD EPYC)."]}